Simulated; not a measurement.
{"formula": "Cu4GaAl", "space_group": "C2/m", "property": "plasma frequency and Fermi velocity", "method": {"name": "r²SCAN", "program": "The DFT code and BoltzTraP2 26.3.1", "known_error": "In our tests on 28 metals, its plasma frequencies missed the measured ones by 13% in the median and were mostly too high, most of all in the magnets Fe and FeSn, at 1.7 and 2.6 times the measured."}, "notes": ["BoltzTraP2 interpolated the bands from 741 irreducible k-points. The sums over the Fermi surface are at 300 K, without spin–orbit coupling. The plasma frequency is Drude's, unscreened. All electrons are taken to have one mean free path λ, which isn't calculated. Correlations that make electrons heavier are left out."], "structure": {"cell": {"a": 8.429, "b": 3.4, "c": 5.481, "beta": 108.93}, "sites": [["Cu", "4i", 0.3322, 0, 0.6645], ["Cu", "4i", 0.3335, 0, 0.1683], ["Ga", "2a", 0, 0, 0], ["Al", "2c", 0, 0, 0.5]], "relaxed_in": "r²SCAN", "starting_structure": "a calculated one from the Alexandria database"}, "values": {"plasma_frequency_eV": 7.96, "rms_fermi_velocity_1e5_m_per_s": 11.8, "resistivity_times_mean_free_path_1e-16_ohm_m2": 9.42, "lowest_plasma_frequency_eV": 7.08, "highest_plasma_frequency_eV": 8.52, "resistivity_times_mean_free_path_along_best_axis_1e-16_ohm_m2": 8.6, "resistivity_times_mean_free_path_along_worst_axis_1e-16_ohm_m2": 11.6}, "ground_state": {"method": "r²SCAN", "program": "dft", "energy_above_hull_meV_per_atom": 36, "magnetic_order": "none"}, "notes_on_the_results": {"notes": ["The plasma frequency is 8.52 eV along b, 8.20 at 6° from c and 7.08 at 6° from the normal to the bc plane, with a root mean square of 7.96. On their own k-mesh, these sums have 0.22 states per eV and atom at the Fermi level.", "The resistivity times λ is 8.60 × 10⁻¹⁶ Ω m² along b, 8.62 at 4° from c and 11.6 at 4° from the normal to the bc plane, with a harmonic mean of 9.42."]}, "run_times": {"this_property": ["r²SCAN single point with band energies, 2 runs (6 atoms, 576 k-points): 24 s (bands at 262 k-points) and 25 s (bands at 320 k-points) on 4 vCPUs (AMD EPYC).", "r²SCAN single point with band energies (6 atoms, 576 k-points, bands at 741 k-points): 10 s on 16 vCPUs (AMD EPYC).", "BoltzTraP2, band interpolation and Boltzmann transport, 2 runs (6 atoms, 4 bands): 9 s (262 irreducible k-points) and 10 s (741 irreducible k-points) on 4 vCPUs (AMD EPYC).", "Together these used 7.2 vCPU-minutes."]}}